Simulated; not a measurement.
{"formula": "GaAs", "crystal": "GaAs", "space_group": "F-43m", "property": "how much a point defect lowers the lattice thermal conductivity", "of": {"defect": "Al between the atoms", "charge": 3, "unpaired_electrons": 0, "masses_amu": {"Al": 27.0}, "1e20_per_cm3_as_percent_of_the_atoms": 0.23}, "series": ["Defects between the atoms in GaAs, at a charge of +3, as scatterers of heat", "Al between the atoms in GaAs, at each charge, as a scatterer of heat", "Al between the atoms in different crystals, at a charge of +3, as a scatterer of heat"], "method": {"programs": "VASP 6.6.1 for the forces, phono3py 4.13 for three-phonon scattering and the Boltzmann equation, FourPhonon 1.3 for four-phonon scattering, and our own scripts for the sum over the three lowest branches, isotope scattering (by Tamura's formula), relaxations, force constants and T-matrix", "steps": ["The defect's spin and starting structure were taken from a separate search of ours in VASP, among several structures. By that search's energies in r²SCAN, set against HSE06's band edges, this is its stable charge for Fermi levels from 0 to 0.12 eV above the valence-band top, in a gap of 1.36 eV.", "It was relaxed in r²SCAN in supercells of 64 and 216 sites, and from r²SCAN's structure in HSE06 and in PBEsol in 64, each at that method's own lattice constants, in a uniform background charge. Since one k-point can distort a defect in the small supercell, r²SCAN relaxed it there with 4 symmetric ones, and the force that one alone then leaves was taken out of the other two methods' relaxations. Its distances and stretching constants are given for the large supercell in r²SCAN, and for the small one in the other two.", "In each of those, force constants were calculated for the guest and its first neighbours, and for any far-moved or spin-bearing atoms and their neighbours, by moves of ±0.02 Å, with symmetry used for equivalent atoms. HSE06 and PBEsol take the change from the small supercell to the large one from r²SCAN. Further out, to about 11 Å, the change in the force constants comes from the defect's strain and the pure crystal's third-order constants.", "Each phonon's rate of scattering is the T-matrix's, which holds to all orders for one defect in an endless crystal (after Mingo and others, 2010). It's averaged over the defect's orientations, multiplied by the concentration, and added to the phonon's other rates. A rate that is given for a frequency is a weighted mean over the phonons within about 12% of it, each scaled to it as the fourth power (or within about 20% and as the square, for the pure crystal's). So near a sharp resonance it can be far from the rate at that very frequency. Mass and bonds interfere, so their separate parts don't add up to the whole. A resonance here is a frequency at which one scattering channel's phase shift rises through an odd multiple of π/2, where that channel scatters as strongly as it can. It may be sharp or very broad, and is counted only if the shift goes on by at least 0.1π before it falls back. The shifts are found with the crystal's spectrum smoothed over about 0.2% of its highest frequency, so a resonance that needs a sharper feature of that spectrum, such as a flat band's edge, isn't counted. In 200 tests on coarser grids of frequencies and wavevectors, 96% gave the same result within 3%. In the others the lowest resonance moved by up to 60%, or was found on only one grid.", "The pure crystal was relaxed in each method, at 0 K and with no thermal expansion. HSE06's was relaxed in r²SCAN with the hybrid's change in the forces and stress added, as found in a supercell of 64 atoms.", "Its harmonic force constants come from moving each atom by ±0.02 Å, in r²SCAN in a supercell of 216 atoms. HSE06's and PBEsol's are those, plus the method's own difference from r²SCAN in 64 atoms. Each supercell has one k-point, away from Γ, and a cutoff of 420 eV. The host's Ga has its d shell in the PAW core. The dipoles' long-range part has VASP's Born charges in PBEsol, and the electronic permittivity in r²SCAN from our DFT code. It's multiplied by 1.01 in HSE06 and 0.88 in PBEsol, as fitted to their distant force constants.", "Its third- and fourth-order constants were fitted to the forces in small, randomly shaken supercells, in r²SCAN and in PBEsol. HSE06 has no fit of its own. It takes r²SCAN's, with the third order multiplied by 1.03, the ratio of the two methods' cubic forces in one shaken supercell.", "The conductivity is the lattice's alone, with three-phonon, four-phonon and natural isotope scattering, and is a mean over directions unless one is named. Relaxation times were summed over a mesh of 29,791 wavevectors, except in the three lowest branches, which our own script summed over 6,000 distinct ones that crowd towards Γ. There the three- and four-phonon rates are interpolated, with the three-phonon ones near Γ calculated on meshes two and four times as fine. For longer waves than were calculated, both are taken to fall as the square of the frequency. What the full solution of the Boltzmann equation adds to the relaxation times' result was taken from a mesh of 9,261 wavevectors, and the tunnelling between branches was added."], "known_error": "This method missed our pass mark against measurements at 300 K. For 11 impurities that give few free carriers, r²SCAN's added thermal resistivity is typically off by a factor of 1.6, either way, where the mark was 1.5. The worst three are off by 2.5 to 3, and the conductivity itself typically by 22%. Of 21 pairs of their samples that differ clearly, 15 are in the right order. A twelfth impurity gave no result. No interstitial is in that check. It's much worse for dopants that give free carriers. For five in Si, 3C-SiC and GaN, the measured added resistivity is typically four times r²SCAN's, and can be far more, probably because the carriers' own scattering is left out. So these values aren't those of a crystal with that many free carriers. The change in the force constants is cut off beyond the nearest atoms, in every method alike. Against r²SCAN's own forces for a frozen sound wave, on ten dopants, that put the bonds' part of the scattering off by about 10% in the middle of the acoustic band, and by a typical factor of 1.5 (2.7 at worst) at the lowest frequencies tested, either way. Against published calculations of 12 defects, r²SCAN's added resistivity is within 40% for nine. For three shallow dopants it's about two to four times smaller than theirs, which we haven't explained."}, "results": {"r²SCAN": {"mean_conductivity_at_300_K_without_free_carriers_W_per_m_K": {"pure": 43.2, "1e17 per cm³": 43.1, "1e18 per cm³": 42.8, "1e19 per cm³": 39.7, "1e20 per cm³": 27.0, "1e21 per cm³": 13.6}, "defects_per_cm3_that_lower_it_by": {"a tenth": 1.3e+19, "half": 2.2e+20}, "with_1e20_defects_per_cm3": {"fall_at_300_K_percent": 37, "added_thermal_resistivity_at_300_K_m_K_per_kW": 14, "conductivity_at_300_K_with_part_of_the_scattering_W_per_m_K": {"the change of the bonds alone, as if the guest had no mass": 27.7}, "other_conductivities_W_per_m_K": {"at 200 K": {"pure": 70.5, "with_defects": 38.7}, "at 400 K": {"pure": 30.7, "with_defects": 21.0}, "at 600 K": {"pure": 19.0, "with_defects": 14.6}, "with boundaries that limit free paths to 20 nm, at 300 K": {"pure": 7.19, "with_defects": 5.05}, "with boundaries that limit free paths to 100 nm, at 300 K": {"pure": 16.6, "with_defects": 9.69}, "with boundaries that limit free paths to 1000 nm, at 300 K": {"pure": 31.2, "with_defects": 17.6}}, "below_which_half_of_the_heat_is_carried_by_relaxation_times_at_300_K": {"frequency_THz": {"pure": 1.8}, "free_path_nm": {"pure": 190}}, "mean_scattering_rates_of_phonons_at_300_K_per_ns": {"0.5 THz": {"by_the_defects": 0.0097, "by_their_bonds_alone": 0.0076, "in_the_pure_crystal": 2.2}, "1 THz": {"by_the_defects": 0.26, "by_their_bonds_alone": 0.19, "in_the_pure_crystal": 4.8}, "1.5 THz": {"by_the_defects": 4.2, "by_their_bonds_alone": 3.2, "in_the_pure_crystal": 9.0}, "2 THz": {"by_the_defects": 65, "by_their_bonds_alone": 59, "in_the_pure_crystal": 30}, "3 THz": {"by_the_defects": 51, "by_their_bonds_alone": 51, "in_the_pure_crystal": 49}, "4 THz": {"by_the_defects": 230, "by_their_bonds_alone": 200, "in_the_pure_crystal": 85}}}, "lowest_resonance": {"frequency_THz": 4.2}, "the_guest's_neighbours": [{"to": "4 As", "distance_Å": 2.48, "stretching_constant_eV_per_Å2": 4.6}, {"to": "6 Ga", "distance_Å": 2.98, "stretching_constant_eV_per_Å2": 1.7}], "principal_stiffnesses_against_moving_that_atom_alone_eV_per_Å2": {"Al": [7.7, 7.7, 7.7]}}, "HSE06": {"mean_conductivity_at_300_K_without_free_carriers_W_per_m_K": {"pure": 46.9, "1e17 per cm³": 46.9, "1e18 per cm³": 46.4, "1e19 per cm³": 42.7, "1e20 per cm³": 28.4, "1e21 per cm³": 14.2}, "defects_per_cm3_that_lower_it_by": {"a tenth": 1.1e+19, "half": 1.9e+20}, "with_1e20_defects_per_cm3": {"fall_at_300_K_percent": 40, "added_thermal_resistivity_at_300_K_m_K_per_kW": 14, "conductivity_at_300_K_with_part_of_the_scattering_W_per_m_K": {"the change of the bonds alone, as if the guest had no mass": 29.1}, "other_conductivities_W_per_m_K": {"at 200 K": {"pure": 76.5, "with_defects": 40.6}, "at 400 K": {"pure": 33.4, "with_defects": 22.1}, "at 600 K": {"pure": 20.8, "with_defects": 15.4}, "with boundaries that limit free paths to 20 nm, at 300 K": {"pure": 7.42, "with_defects": 5.1}, "with boundaries that limit free paths to 100 nm, at 300 K": {"pure": 17.3, "with_defects": 9.73}, "with boundaries that limit free paths to 1000 nm, at 300 K": {"pure": 33.3, "with_defects": 18.0}}, "below_which_half_of_the_heat_is_carried_by_relaxation_times_at_300_K": {"frequency_THz": {"pure": 1.8}, "free_path_nm": {"pure": 220}}, "mean_scattering_rates_of_phonons_at_300_K_per_ns": {"0.5 THz": {"by_the_defects": 0.01, "by_their_bonds_alone": 0.0082, "in_the_pure_crystal": 1.9}, "1 THz": {"by_the_defects": 0.27, "by_their_bonds_alone": 0.2, "in_the_pure_crystal": 4.4}, "1.5 THz": {"by_the_defects": 4.0, "by_their_bonds_alone": 3.0, "in_the_pure_crystal": 7.9}, "2 THz": {"by_the_defects": 69, "by_their_bonds_alone": 62, "in_the_pure_crystal": 27}, "3 THz": {"by_the_defects": 54, "by_their_bonds_alone": 54, "in_the_pure_crystal": 50}, "4 THz": {"by_the_defects": 230, "by_their_bonds_alone": 210, "in_the_pure_crystal": 70}}}, "lowest_resonance": {"frequency_THz": 4.3}, "the_guest's_neighbours": [{"to": "4 As", "distance_Å": 2.48, "stretching_constant_eV_per_Å2": 4.6}, {"to": "6 Ga", "distance_Å": 2.96, "stretching_constant_eV_per_Å2": 1.9}], "principal_stiffnesses_against_moving_that_atom_alone_eV_per_Å2": {"Al": [7.8, 7.8, 7.8]}}, "PBEsol": {"mean_conductivity_at_300_K_without_free_carriers_W_per_m_K": {"pure": 36.9, "1e17 per cm³": 36.9, "1e18 per cm³": 36.6, "1e19 per cm³": 33.9, "1e20 per cm³": 23.4, "1e21 per cm³": 12.2}, "defects_per_cm3_that_lower_it_by": {"a tenth": 1.3e+19, "half": 2.4e+20}, "with_1e20_defects_per_cm3": {"fall_at_300_K_percent": 37, "added_thermal_resistivity_at_300_K_m_K_per_kW": 16, "conductivity_at_300_K_with_part_of_the_scattering_W_per_m_K": {"the change of the bonds alone, as if the guest had no mass": 24.0}, "other_conductivities_W_per_m_K": {"at 200 K": {"pure": 61.0, "with_defects": 34.0}, "at 400 K": {"pure": 26.2, "with_defects": 18.1}, "at 600 K": {"pure": 16.1, "with_defects": 12.4}, "with boundaries that limit free paths to 20 nm, at 300 K": {"pure": 6.14, "with_defects": 4.33}, "with boundaries that limit free paths to 100 nm, at 300 K": {"pure": 13.6, "with_defects": 8.05}, "with boundaries that limit free paths to 1000 nm, at 300 K": {"pure": 25.8, "with_defects": 14.7}}, "below_which_half_of_the_heat_is_carried_by_relaxation_times_at_300_K": {"frequency_THz": {"pure": 1.6}, "free_path_nm": {"pure": 250}}, "mean_scattering_rates_of_phonons_at_300_K_per_ns": {"0.5 THz": {"by_the_defects": 0.014, "by_their_bonds_alone": 0.011, "in_the_pure_crystal": 1.9}, "1 THz": {"by_the_defects": 0.45, "by_their_bonds_alone": 0.32, "in_the_pure_crystal": 5.0}, "1.5 THz": {"by_the_defects": 16, "by_their_bonds_alone": 13, "in_the_pure_crystal": 11}, "2 THz": {"by_the_defects": 74, "by_their_bonds_alone": 71, "in_the_pure_crystal": 44}, "3 THz": {"by_the_defects": 56, "by_their_bonds_alone": 56, "in_the_pure_crystal": 70}, "4 THz": {"by_the_defects": 310, "by_their_bonds_alone": 280, "in_the_pure_crystal": 130}}}, "lowest_resonance": {"frequency_THz": 4.1}, "the_guest's_neighbours": [{"to": "4 As", "distance_Å": 2.49, "stretching_constant_eV_per_Å2": 4.3}, {"to": "6 Ga", "distance_Å": 2.97, "stretching_constant_eV_per_Å2": 1.8}], "principal_stiffnesses_against_moving_that_atom_alone_eV_per_Å2": {"Al": [7.3, 7.3, 7.3]}}}, "agreement": "At 300 K, 1e20 of these defects per cm³ lower the mean conductivity by 37% in r²SCAN, 40% in HSE06 and 37% in PBEsol. So the methods agree closely on the added resistivity, whose largest value is 1.13 times the smallest. The lowest resonance is at 4.2 THz in r²SCAN, 4.3 THz in HSE06 and 4.1 THz in PBEsol.", "structure": {"host": {"cell_in_Å": {"r²SCAN": {"a": 5.672}, "HSE06": {"a": 5.667}, "PBEsol": {"a": 5.683}}, "sites_in_r²SCAN": [["Ga", "4a", 0.0, 0.0, 0.0], ["As", "4c", 0.25, 0.25, 0.25]], "starting_structure": "a measured one from the Crystallography Open Database"}, "the_guest's_place_in_r²SCAN_as_fractions_of_the_cell": [0.0, 0.0, 0.5], "nearby_atoms_in_r²SCAN_in_Å_from_the_guest_with_x_along_a_and_y_in_the_plane_of_a_and_b": [["Al", 0.0, 0.0, 0.0], ["As", -1.43, 1.43, 1.43], ["As", 1.43, -1.43, 1.43], ["As", -1.43, -1.43, -1.43], ["As", 1.43, 1.43, -1.43], ["Ga", 0.0, 0.0, 2.98], ["Ga", -2.98, 0.0, 0.0], ["Ga", 0.0, -2.98, 0.0], ["Ga", 0.0, 2.99, 0.0], ["Ga", 2.99, 0.0, 0.0], ["Ga", 0.0, 0.0, -2.99]]}, "notes": {"on all the methods": ["These values are for this defect alone, spread at random, with no clusters or precipitates. The higher concentrations may be far more than the crystal can dissolve.", "A charged defect comes with free carriers or with other defects that balance its charge, and their own scattering is left out, as is any heat that carriers conduct. For a shallow dopant, the free carriers can scatter more than the dopant does.", "The charge's pull on the ions is included only within the supercell. In 16 tests in r²SCAN, carrying it on to 11 Å by Coulomb's law typically raised the added resistivity by about 10% (from −4 to +21%), so it's probably a little low here, unless other charges screen that pull. The rates at the lowest frequencies typically rose by half, and at most nearly threefold, while some others fell. In 56 more tests it moved the lowest resonance by over 10% in about a tenth, and at most by a factor of two.", "Spin–orbit coupling is left out.", "In r²SCAN, the added resistivity at 1e20 per cm³ changes by 1% without the finest mesh of wavevectors, by relaxation times.", "The pure crystal's own force constants and scattering rates were calculated once beforehand, in 113 core-hours, which the runs below leave out.", "VASP prints its BRMIX warning once in a charged cell's first, rough run, since that starts from neutral atoms' density. That one is harmless."]}, "run_times": ["r²SCAN relaxation in VASP, 2 runs (65 to 217 atoms): 344 to 588 s each on 32 vCPUs (AMD EPYC, Intel Xeon).", "r²SCAN relaxation in VASP (65 atoms): 99 s on 16 vCPUs (Intel Xeon).", "r²SCAN force constants in VASP (65 atoms): 623 s on 16 vCPUs (AMD EPYC).", "the change in the force constants, and the supercell's stability, 4 runs: 1 to 2 s each on 4 vCPUs (AMD EPYC, Intel Xeon).", "r²SCAN force constants in VASP, 3 runs (217 atoms): 969 to 1,909 s each on 32 vCPUs (AMD EPYC).", "the T-matrix, and the Boltzmann equation in phono3py, 3 runs: 225 to 310 s each on 16 vCPUs (AMD EPYC, Intel Xeon).", "the scattering's phase shifts, for any resonances, 3 runs: 70 to 81 s each on 16 vCPUs (AMD EPYC, Intel Xeon).", "HSE06 relaxation in VASP (65 atoms): 271 s on 16 vCPUs (AMD EPYC).", "HSE06 force constants in VASP (65 atoms): 2,468 s on 16 vCPUs (AMD EPYC).", "PBEsol relaxation in VASP (65 atoms): 82 s on 16 vCPUs (AMD EPYC).", "PBEsol force constants in VASP (65 atoms): 314 s on 16 vCPUs (Intel Xeon)."]}